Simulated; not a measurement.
{"formula": "Zr2TiIr2In3", "space_group": "Amm2", "property": "Bader charges", "method": {"name": "r²SCAN, with Bader's analysis of the density", "program": "our DFT code", "known_error": "In our tests on over 100 crystals, our DFT code's and VASP's mean charges of an element differed by 0.01 e in the median, and by about 0.3 e at most, in perchlorates, where our DFT code's match a calculation with all the electrons."}, "notes": ["A Bader charge is not an oxidation state: in a salt it's usually smaller, and in an alloy it also counts how the atoms share the space.", "Our own script averages the atoms' charges, and gives any maximum of the density on a bond between two like atoms of a non-metal or metalloid to those atoms.", "Electrons between the atoms, as in an electride, count as an atom's unless the density has a maximum there.", "The values leave out spin–orbit coupling."], "values": {"mean_charges_e": {"Zr": 1.57, "Ti": 1.44, "Ir": -1.86, "In": -0.29}, "mean_basin_volumes_Å3": {"Zr": 14.0, "Ti": 10.8, "Ir": 24.1, "In": 22.6}}, "structure": {"cell": {"a": 3.2, "b": 12.978, "c": 7.454}, "sites": [["Zr", "4d", 0, 0.2107, 0], ["Ti", "2a", 0, 0, 0.3672], ["Ir", "4e", 0.5, 0.1608, 0.2937], ["In", "2b", 0.5, 0, 0.0264], ["In", "4e", 0.5, 0.1139, 0.6719]], "relaxed_in": "r²SCAN", "starting_structure": "a calculated one from the Open Quantum Materials Database"}, "ground_state": {"method": "r²SCAN", "program": "our DFT code", "energy_above_hull_meV_per_atom": 22, "magnetic_order": "none"}, "run_times": {"this_property": ["Our DFT code, r²SCAN single point with Bader charges (8 atoms, 600 k-points): 46 s on 4 vCPUs (AMD EPYC)."]}}